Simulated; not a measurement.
{"formula": "CaAg3Ge2", "space_group": "Immm", "property": "plasma frequency and Fermi velocity", "method": {"name": "r²SCAN", "program": "The DFT code and BoltzTraP2 26.3.1", "known_error": "In our tests on 28 metals, its plasma frequencies missed the measured ones by 13% in the median and were mostly too high, most of all in the magnets Fe and FeSn, at 1.7 and 2.6 times the measured."}, "notes": ["BoltzTraP2 interpolated the bands from 1105 irreducible k-points. The sums over the Fermi surface are at 300 K, without spin–orbit coupling. The plasma frequency is Drude's, unscreened. All electrons are taken to have one mean free path λ, which isn't calculated. Correlations that make electrons heavier are left out."], "structure": {"cell": {"a": 4.423, "b": 7.903, "c": 13.667}, "sites": [["Ca", "4i", 0, 0, 0.1353], ["Ag", "4g", 0, 0.3293, 0], ["Ag", "8l", 0, 0.199, 0.3257], ["Ge", "4h", 0, 0.3453, 0.5], ["Ge", "4j", 0.5, 0, 0.3132]], "relaxed_in": "r²SCAN", "starting_structure": "a calculated one from the Alexandria database"}, "values": {"plasma_frequency_eV": 4.19, "rms_fermi_velocity_1e5_m_per_s": 5.98, "resistivity_times_mean_free_path_1e-16_ohm_m2": 17.8, "lowest_plasma_frequency_eV": 3.5, "highest_plasma_frequency_eV": 4.83, "resistivity_times_mean_free_path_along_best_axis_1e-16_ohm_m2": 13.4, "resistivity_times_mean_free_path_along_worst_axis_1e-16_ohm_m2": 24.5}, "ground_state": {"method": "r²SCAN", "program": "dft", "energy_above_hull_meV_per_atom": 127, "magnetic_order": "none"}, "notes_on_the_results": {"notes": ["The plasma frequency is 4.83 eV along a, 4.13 along b and 3.50 along c, with a root mean square of 4.19. On their own k-mesh, these sums have 0.37 states per eV and atom at the Fermi level.", "The resistivity times λ is 13.4 × 10⁻¹⁶ Ω m² along a, 18.8 along b and 24.5 along c, with a harmonic mean of 17.8."]}, "run_times": {"this_property": ["r²SCAN single point with band energies, 8 runs (12 atoms, 192 k-points): from 11 s (bands at 64 k-points) to 45 s (bands at 320 k-points) on 16 vCPUs (Intel Xeon), summing to 3.8 min.", "BoltzTraP2, band interpolation and Boltzmann transport, 4 runs (12 atoms, 6 bands): from 3 s (64 irreducible k-points) to 8 s (1,105 irreducible k-points) on 4 vCPUs (Intel Xeon), summing to 21 s.", "Together these used 61 vCPU-minutes."]}}